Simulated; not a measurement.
{"formula": "Ca3SiP4", "space_group": "Pnma", "property": "orbital make-up of the electronic states", "method": {"name": "r²SCAN, with Löwdin's projections of the states", "program": "our DFT code", "known_error": "In our tests on 61 crystals, our DFT code and VASP agreed within 0.05 eV on a centre and 1 point on a share nine times in ten, but another choice of orbitals often changes a share by 10 to 60% of itself, and typically moves a centre by 0.1 eV, or by 0.3 for an early metal's d and 0.7 for a metal's p."}, "notes": ["Our DFT code projects the states on free atoms' orbitals, made orthogonal by Löwdin's method, and our own script averages over energy, so counts and shares are approximate.", "A shell's centre is the mean energy of the middle 80% of its filled states, over all its element's atoms, and its marks are the means around their 10% and 90% points. Its count includes its share of the bonds, so a formally empty shell has one too.", "Energies are from the valence-band top, and states are counted down to −17 eV. A shell may have gaps between its marks, so its centre is a mean and needn't be a level. Weight in a distant band can pull a mark far out, and the centre too.", "The shares of the highest filled and the lowest empty state are means over any states that are degenerate with them. Those within 0.3 eV can differ, since a flatter band nearby can outweigh that state.", "The rest of the states lies in shells that aren't named, such as most elements' outer s, or in no orbital, as between the atoms. Most metals' empty p shells aren't projected on, so their neighbours' counts and shares take in part of that weight.", "The empty d shell of Ca is projected on for the shares, and not for the counts.", "The d shell of Ca is wide enough to take in part of the neighbours' states, so its weight in the filled states can be too high.", "The remaining notes are on the crystal's structure and ground state.", "The gap in r²SCAN is typically 20 to 30% too narrow, by our tests."], "structure": {"cell": {"a": 7.767, "b": 9.811, "c": 9.167}, "sites": [["Ca", "4c", 0.163, 0.25, 0.0818], ["Ca", "8d", 0.0491, 0.5497, 0.3092], ["Si", "4c", 0.2658, 0.25, 0.5441], ["P", "4c", 0.039, 0.25, 0.3953], ["P", "4c", 0.1952, 0.25, 0.773], ["P", "8d", 0.1275, 0.5436, 0.9622]], "relaxed_in": "r²SCAN", "starting_structure": "a calculated one from the Alexandria database"}, "values": {"filled_shells": {"Si 3p": {"electrons_per_atom": 2.6, "centre_eV": null, "lower_mark_eV": null, "upper_mark_eV": -2.2}, "P 3p": {"electrons_per_atom": 4.3, "centre_eV": -2.39, "lower_mark_eV": -5.7, "upper_mark_eV": -0.6}}, "shares_within_0.3_eV_of_the_valence_band_top_percent": {"P 3p": 75, "Ca 3d": 18, "Si 3p": 2, "the rest": 5}, "shares_within_0.3_eV_of_the_conduction_band_bottom_percent": {"Ca 3d": 38, "P 3p": 21, "Si 3p": 11, "the rest": 31}, "shares_of_the_highest_filled_state_percent": {"P 3p": 72, "Ca 3d": 19, "Si 3p": 3, "the rest": 6}, "shares_of_the_lowest_empty_state_percent": {"Ca 3d": 50, "P 3p": 16, "Si 3p": 14, "the rest": 20}}, "ground_state": {"method": "r²SCAN", "program": "our DFT code", "energy_above_hull_meV_per_atom": 99, "magnetic_order": "none"}, "notes_on_the_results": {"notes": ["Part of Si 3p lies far down, among the s bands, which pull its lower mark down to −10.4 eV, and can pull its centre too, which comes out at −5.70 eV, so neither is given as a value."]}, "run_times": {"this_property": ["Our DFT code, r²SCAN single point with density of states, 2 runs (32 atoms, 36 k-points, 252-point k-mesh for the density of states): 60 to 69 s each on 16 vCPUs (AMD EPYC).", "Of these, the runs added for the analysis of the shells (methods run: r²SCAN) used 16 vCPU-minutes.", "Of these, the runs added for the analysis of the band edges (methods run: r²SCAN) used 18 vCPU-minutes.", "A calculation may also rest on runs that weren't added for it."]}}